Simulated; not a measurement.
{"formula": "C10H12N2O4S", "space_group": "P-1", "property": "refractive index and optical absorption", "method": {"name": "r²SCAN+rVV10 by independent particles, moved to HSE06's gap, without excitons, local fields, phonons or spin–orbit coupling", "program": "dft", "known_error": "In our tests on three crystals of molecules or rare-gas atoms the refractive index was 6 to 9% too high, partly because their relaxed cells are denser than the measured ones."}, "notes": ["Local fields, which are strong in a molecule or a molecular ion, would lower the index most along its bonds, and can halve the birefringence, though they hardly changed a carbonate's.", "The onsets rest on HSE06's gap, which is too narrow in such crystals, and leave out excitons, which lower a real edge and so take back much of that error, or reverse it. In our two tests, that gap lay 0.3 and 0.4 eV above the measured edge of absorption.", "Coordinates of k are in the reciprocal axes of the conventional cell.", "The remaining notes are on the crystal's structure and ground state.", "In a crystal of molecules, the gap in r²SCAN+rVV10 was typically 35 to 45% narrower than by G₀W₀ in our tests."], "values": {"refractive_index_at_long_wavelengths": 1.8, "electronic_permittivity": 3.24, "refractive_index_at_589_nm": 1.87, "refractive_index_at_589_nm_by_polarisation": {"at 30° from a": 1.58, "at 30° from b": 1.93, "at 20° from c": 2.06}, "birefringence_at_long_wavelengths": 0.396, "birefringence_at_589_nm": 0.488, "abbe_number": 14, "onset_of_direct_absorption_at_1_per_μm_eV": 3.64, "onset_above_band_gap_eV": 0.1, "onset_of_direct_absorption_at_10_per_μm_eV": 3.77, "direct_absorption_at_589_nm_per_μm": 0, "efficiency_of_an_ideal_solar_cell_0.5_μm_thick_by_direct_absorption_percent": 0.7}, "structure": {"cell": {"a": 7.758, "b": 8.437, "c": 8.907, "alpha": 94.19, "beta": 112.04, "gamma": 91.54}, "sites": [["C", "2i", 0.1103, 0.2162, 0.4535], ["C", "2i", 0.1718, 0.3552, 0.8431], ["C", "2i", 0.2213, 1.0023, 0.9844], ["C", "2i", 0.2402, 0.4752, 0.3476], ["C", "2i", 0.2743, 0.5329, 0.0785], ["C", "2i", 0.2816, 0.5753, 0.2429], ["C", "2i", 0.3401, 0.6694, 0.5634], ["C", "2i", 0.3448, 0.7331, 0.3085], ["C", "2i", 0.3704, 0.858, 0.2068], ["C", "2i", 0.3737, 0.7821, 0.4663], ["H", "2i", 0.028, 0.2983, 0.4946], ["H", "2i", 0.0341, 0.1003, 0.4125], ["H", "2i", 0.0732, 0.2526, 0.796], ["H", "2i", 0.08, 0.0071, 0.8968], ["H", "2i", 0.1231, 0.4528, 0.7671], ["H", "2i", 0.244, 0.2035, 0.5511], ["H", "2i", 0.2706, 0.1187, 0.0505], ["H", "2i", 0.3103, 0.3261, 0.8496], ["H", "2i", 0.3143, 0.9621, 0.9256], ["H", "2i", 0.3485, 0.6379, 0.7949], ["H", "2i", 0.4173, 0.9038, 0.5167], ["H", "2i", 0.4243, 0.8246, 0.7648], ["O", "2i", 0.1756, 0.398, 0.0042], ["O", "2i", 0.209, 0.8892, 0.094], ["O", "2i", 0.3534, 0.6153, 0.0133], ["O", "2i", 0.4825, 0.0682, 0.766], ["N", "2i", 0.2704, 0.5208, 0.502], ["N", "2i", 0.3753, 0.7117, 0.7205], ["S", "2i", 0.1385, 0.2816, 0.276]], "relaxed_in": "r²SCAN+rVV10", "starting_structure": "a measured one from the Crystallography Open Database"}, "ground_state": {"method": "r²SCAN+rVV10", "program": "dft", "energy_above_hull_meV_per_atom": 210, "magnetic_order": "none"}, "notes_on_the_results": {"notes": ["Every transition is moved up by 0.72 eV, which makes the least direct gap 3.64 eV, as in HSE06. The band gap in HSE06 is 3.54 eV, and without phonons nothing is absorbed between the two.", "The transition across r²SCAN+rVV10's least direct gap, at a point near k = (−0.24, 0.05, 0.11), is weak: its Kane energy 2|p|²/m is 0.34 eV, as a mean over polarisations. The first transition at that point whose mean Kane energy is 1 eV or more lies 0.76 eV higher.", "Some polarisation reaches 1 per μm at 3.64 eV, and at 4.27 eV all of them do, a spread of 0.63 eV. The first polarisation lies at 5° from c and the last at 39° from a, 78° apart.", "Up to 11 eV, the mean ε₂, smoothed by 0.1 eV, has 7 peaks, of which the lowest in energy and the most prominent are 3.9 at 4.0 eV, 3.7 at 4.5 eV, 2.1 at 5.1 eV and 1.3 at 6.7 eV.", "The remaining notes are on the crystal's structure and ground state.", "Its volume ends 8% smaller than in the measured structure from which it began. The calculation leaves out thermal and zero-point expansion."]}, "run_times": {"this_property": ["HSE06 single point with band energies (58 atoms, 3×3×3 k-mesh, bands at 8 k-points): 37 s on 32 vCPUs (Intel Xeon).", "r²SCAN+rVV10 single point with independent-particle optics (58 atoms, 36 k-points, 18-point k-mesh for the optics, 227 bands, k·p interpolation between the k-points): 42 s on 16 vCPUs (AMD EPYC).", "r²SCAN+rVV10 single point with independent-particle optics (58 atoms, 36 k-points, 1 k-point for the optics, 80 empty bands): 33 s on 16 vCPUs (AMD EPYC).", "Together these used 40 vCPU-minutes."]}}